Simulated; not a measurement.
{"formula": "BaSr2In2", "space_group": "P4/mbm", "property": "plasma frequency and Fermi velocity", "method": {"name": "r²SCAN", "program": "The DFT code and BoltzTraP2 26.3.1", "known_error": "In our tests on 28 metals, its plasma frequencies missed the measured ones by 13% in the median and were mostly too high, most of all in the magnets Fe and FeSn, at 1.7 and 2.6 times the measured."}, "notes": ["BoltzTraP2 interpolated the bands from 980 irreducible k-points. The sums over the Fermi surface are at 300 K, without spin–orbit coupling. The plasma frequency is Drude's, unscreened. All electrons are taken to have one mean free path λ, which isn't calculated. Correlations that make electrons heavier are left out.", "These are the figures of the magnetic order that is given, and can change much with that order."], "caution": "The crystal's structure or ground state is in some doubt; see the notes after the results.", "values": {"plasma_frequency_eV": 2.94, "rms_fermi_velocity_1e5_m_per_s": 4.67, "resistivity_times_mean_free_path_1e-16_ohm_m2": 30.1, "lowest_plasma_frequency_eV": 2.16, "highest_plasma_frequency_eV": 4.07, "resistivity_times_mean_free_path_along_best_axis_1e-16_ohm_m2": 18.5, "resistivity_times_mean_free_path_along_worst_axis_1e-16_ohm_m2": 43.9, "spin_polarisation_of_current_percent": -16}, "structure": {"cell": {"a": 9.883, "c": 3.818}, "sites": [["Ba", "2a", 0, 0, 0], ["Sr", "4g", 0.129, 0.629, 0], ["In", "4h", 0.3305, 0.8305, 0.5]], "relaxed_in": "r²SCAN", "starting_structure": "a calculated one from the Alexandria database"}, "ground_state": {"method": "r²SCAN", "program": "dft", "energy_above_hull_meV_per_atom": 57, "magnetic_order": "ferromagnetic", "kind_of_order_is_decided_in_this_method": false}, "notes_on_the_results": {"notes": ["The plasma frequency is 2.16 eV in the ab plane and 4.07 along c, with a root mean square of 2.94.", "The resistivity times λ is 43.9 × 10⁻¹⁶ Ω m² in the ab plane and 18.5 along c, with a harmonic mean of 30.1.", "The mean plasma frequency is 1.90 eV for the majority spin and 2.24 eV for the minority spin, which add in squares. In these sums the two spins have 0.27 and 0.30 states per eV and atom, with root-mean-square velocities of 4.39 and 4.89 × 10⁵ m/s. With one relaxation time, the current's spin polarisation is 16%, in favour of the minority spin.", "The remaining notes are on the crystal's structure and ground state.", "The magnetic order is undecided, since the lowest states are too close to rank with confidence. DFT often gives a metal weak moments that the real one lacks, so this one's may not be real."]}, "run_times": {"this_property": ["r²SCAN single point with band energies, 9 runs (10 atoms, 252 k-points, spin-polarised): from 20 s (bands at 33 k-points) to 96 s (bands at 980 k-points) on 16 vCPUs (AMD EPYC), summing to 6.5 min.", "BoltzTraP2, band interpolation and Boltzmann transport, 5 runs (10 atoms, 16 bands): from 5 s (33 irreducible k-points) to 14 s (980 irreducible k-points) on 4 vCPUs (AMD EPYC), summing to 38 s.", "Together these used 1.8 vCPU-hours."]}}